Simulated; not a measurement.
{"material": "amorphous Sr₅₀Zr₅₀ oxide", "nominal_atomic_percent": {"O": 60.0, "Sr": 20.0, "Zr": 20.0}, "how_its_cells_were_made": "The learned potential PET-MAD-S 1.6 cooled 6 melts of about 100 atoms (starting temperature 3900 to 4300 K) at 86 to 280 K/ps, with its pressure corrected to DFT's, to 45% of their starting temperature, and then to 300 K in a few ps. VASP, in r²SCAN+rVV10 without spin, then relaxed each glass's atoms and volume at 0 K. Springs kept the hot anions from pairing. So fast a quench leaves more disorder than a real glass has, and the composition may really crystallise or unmix.", "cells": 6, "density": {"method": "The volume that VASP's r²SCAN+rVV10 gave after the learned potential's quench.", "known_error": "It was 4% from the measured density (root mean square) in 45 oxide glasses and dense films.", "g_per_cm3": 4.85}, "thermal_conductivity": {"method": "Calculated by the harmonic theory of Allen and Feldman, in r²SCAN+rVV10 without spin, by our plane-wave PAW DFT code. That relaxed each cell's atoms again at its volume, to 0.003 eV/Å, and found its force constants by perturbation theory, at 500 eV and Γ. They were interpolated to 4×4×4 wavevectors, with the long-ranged forces of the Born charges. A mode's diffusivity sums its couplings to the others by the heat flux, and we gave that sum's delta function a Gaussian's standard deviation of 0.9 to 0.94 meV, which is four spacings of the lower half of the modes. The modes have Bose–Einstein statistics, and the structure is frozen at every temperature. Anharmonicity, the long free paths of sound waves, any electrons' heat and a film's interfaces are left out.", "known_error": "It usually reads low, and it failed its check on films. For about 55 bulk oxide glasses at room temperature, it gave a median 0.8 of the measured value, and 0.65 to 1.1 for eight in ten. About a quarter of those were measured as diffusivities, which we multiplied by our own heat capacities. For 19 oxide and nitride films the median was 0.8 too, but that range was 0.5 to 1.6, and it predicted the changes between one laboratory's films no better than assuming none. In–Zn and In–Ga–Zn oxides read 0.45 to 0.75, and no oxide of Hf or Zr could be checked. Other temperatures are nearly unchecked, and the cold values can be much lower still, as Si₃N₄'s was at 100 K.", "numerical_tests": "In tests on three to fourteen oxide cells each, other k-points, a higher cutoff or HSE06 moved the value at 300 K by under 2%. Twice the atoms moved Al₂O₃'s by 2%, and SiO₂'s by −1 ± 8%. VASP's force constants, with our own sum, agreed within 3% in two cells.", "cautions": ["Some of these results are doubtful; see the notes after them."], "at_300_k_w_per_m_k": 0.74, "its_standard_error_over_the_cells": 0.01, "by_cell_at_300_k_w_per_m_k": {"1": 0.741, "2": 0.731, "3": 0.68, "4": 0.775, "5": 0.771, "6": 0.744}, "thermal_diffusivity_at_300_k_mm2_per_s": 0.344, "by_temperature_w_per_m_k": {"100 K": 0.419, "150 K": 0.552, "200 K": 0.64, "250 K": 0.7, "300 K": 0.74, "400 K": 0.789, "500 K": 0.815, "600 K": 0.83}, "notes_on_the_results": {"cautions": ["In cells 4 and 5, the Bragg reflections are near or over our limit for a glass, so there may be some crystalline order."]}}, "minimum_thermal_conductivity": {"method": "Cahill and Pohl's formula, for comparison, with the speeds of sound from Voigt's averages of VASP's r²SCAN+rVV10 elastic constants. For those a learned potential proposed how the ions follow a strain.", "known_error": "For about 75 oxides and nitrides, the value at 300 K was a median 1.0 times the measured one, and 0.7 to 1.6 for eight in ten. Such cells' Young's moduli average about a fifth under the measured ones, so the speeds are probably a tenth low.", "longitudinal_and_transverse_speeds_km_per_s": [4.94, 2.55], "at_300_k_w_per_m_k": 0.82, "at_high_temperature_w_per_m_k": 0.9}, "thermodynamics": {"method": "Our harmonic sums over the same r²SCAN+rVV10 modes of our DFT code, at constant volume.", "known_error": "They weren't checked against measurements. They leave out anharmonicity, expansion, the glass transition and the configurational entropy.", "heat_capacity_j_per_g_k": {"100 K": 0.206, "150 K": 0.299, "200 K": 0.365, "250 K": 0.412, "300 K": 0.444, "400 K": 0.483, "500 K": 0.505, "600 K": 0.517}, "vibrational_entropy_at_300_k_j_per_k_and_mole_of_atoms": 22.9, "zero_point_energy_mev_per_atom": 58.2}, "vibrations": {"method": "Our sums over the same harmonic r²SCAN+rVV10 modes and Allen–Feldman diffusivities of our DFT code, with the cells pooled. A participation ratio is 1 where all atoms share a mode's energy equally.", "known_error": "They weren't checked against measurements. In four cells of various glasses, VASP's wavenumbers agreed within about 5 cm⁻¹ (root mean square). So small a cell describes the lowest band poorly, and overstates a localised mode's participation ratio.", "columns": ["per cent of the modes", "their mean diffusivity in mm²/s", "per cent of the conductivity at 300 K", "their mean participation ratio at Γ", "per cent of the infrared intensity at Γ, by the Born charges of every cell"], "by_wavenumber_per_cm": {"0 to 50": [2.1, 0.87, 6.5, 0.19, 0.1], "50 to 100": [9.1, 0.53, 17.2, 0.27, 1.1], "100 to 150": [12.5, 0.45, 19.6, 0.3, 2.3], "150 to 200": [10.9, 0.36, 13.4, 0.38, 4.8], "200 to 250": [9.9, 0.268, 8.7, 0.41, 7.1], "250 to 300": [8.9, 0.239, 6.7, 0.37, 10.0], "300 to 350": [8.3, 0.252, 6.2, 0.35, 15.2], "350 to 400": [7.3, 0.272, 5.5, 0.31, 12.7], "400 to 450": [6.6, 0.266, 4.6, 0.28, 9.9], "450 to 500": [5.8, 0.247, 3.4, 0.24, 11.5], "500 to 550": [5.4, 0.267, 3.1, 0.23, 11.6], "550 to 600": [4.2, 0.292, 2.4, 0.24, 7.2], "600 to 650": [2.3, 0.278, 1.2, 0.23, 3.5], "650 to 700": [3.0, 0.205, 1.0, 0.18, 1.3], "700 to 750": [2.8, 0.127, 0.5, 0.13, 1.3], "750 to 800": [0.8, 0.03, 0.0, 0.06, 0.4]}}, "dielectric_response": {"method": "Perturbation theory in r²SCAN+rVV10 by our DFT code, on a shifted 2×2×2 mesh, with the ions' part from the harmonic modes at Γ. One soft mode can dominate that part in a cell, so these are medians over every cell.", "known_error": "These weren't themselves checked against measurements. In 356 oxide cells both constants were a median 2% above those of a method in VASP, whose static constant erred by about 25% against measured oxides. That one was 1.6 to 1.8 times too high for five of nine films with much La or Zr, and only 0.4 to 0.6 of the four highest measured constants, those of Nb₂O₅, SrTa₂O₆, LaLuO₃ and a bismuth borate.", "electronic_dielectric_constant": 3.77, "static_dielectric_constant": 16.4, "mean_born_charges_e": {"O": -2.37, "Sr": 2.51, "Zr": 4.61}}, "notes_on_the_results": {"remarks": ["1 of the 6 melts showed Bragg peaks at first, and ended amorphous only when cooled again, faster."]}, "run_times": ["r²SCAN+rVV10 relaxation, perturbation theory with a field and Allen–Feldman sums in our DFT code, 6 runs (100 atoms): 626 to 786 s each on 16 vCPUs (AMD EPYC)."]}